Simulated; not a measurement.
{"material": "amorphous Si₆₅N₁₈C₁₇ at 2.502 g/cm³", "nominal_atomic_percent": {"C": 17.0, "N": 18.0, "Si": 65.0}, "how_its_cells_were_made": "Learned potentials (NEPs) cooled 6 melts of about 100 atoms (starting temperature 3300 to 3700 K) at 7.3 to 31 K/ps, at the stated density. Of several coolings of each, the amorphous one of lowest energy was annealed by the learned potential PET-MAD. The amorphous ones were 1 from NEP89 and 5 from the NEP fitted to PBEsol. VASP, in r²SCAN+rVV10 without spin, then relaxed each glass's atoms at 0 K. Springs hindered gas molecules from forming while it was hot. The density is an input. So fast a quench leaves far more dangling bonds than a real film has, and the composition may really crystallise or unmix.", "cell": "Number 1 of 6. One cell's values scatter about the glass's.", "atoms_in_the_cell": {"C": 17, "N": 18, "Si": 65}, "structure": {"method": "A learned potential's quench, last relaxed in r²SCAN+rVV10 by our DFT code.", "cubic_cell_side_angstrom": 11.484, "positions_angstrom": {"C": [[10.82, 0.52, 1.4], [9.34, 5.0, 4.34], [11.41, 6.65, 5.2], [0.63, 3.73, 1.98], [0.62, 6.26, 3.79], [7.29, 3.9, 2.16], [1.15, 1.8, 11.06], [6.88, 7.1, 1.29], [3.19, 9.05, 10.43], [5.33, 10.05, 1.03], [2.08, 10.87, 1.14], [6.09, 2.49, 10.8], [1.44, 1.04, 6.56], [6.96, 10.94, 10.15], [9.95, 4.93, 7.55], [0.64, 3.82, 5.4], [7.53, 0.77, 1.41]], "N": [[9.22, 7.75, 2.97], [10.08, 2.01, 6.28], [5.17, 2.52, 2.37], [5.74, 1.13, 8.19], [11.07, 4.51, 10.64], [11.2, 2.48, 8.7], [4.68, 5.37, 2.15], [8.23, 2.62, 8.41], [0.58, 1.36, 3.8], [3.33, 3.48, 0.72], [3.98, 0.45, 10.48], [6.89, 6.32, 3.81], [9.57, 2.51, 2.5], [8.34, 9.33, 0.69], [2.99, 3.78, 3.7], [0.36, 10.27, 10.34], [9.32, 2.37, 11.0], [6.71, 9.19, 3.38]], "Si": [[8.05, 8.59, 7.7], [8.88, 0.71, 6.41], [10.74, 10.63, 2.75], [3.17, 0.83, 5.94], [11.0, 5.02, 0.91], [6.48, 2.78, 3.58], [2.11, 4.03, 6.75], [10.71, 4.99, 5.76], [9.11, 4.17, 2.58], [1.97, 7.49, 3.31], [5.43, 10.36, 2.88], [9.85, 3.01, 7.72], [3.68, 10.54, 0.09], [1.86, 2.67, 1.06], [6.07, 3.61, 5.7], [9.87, 7.55, 10.17], [3.31, 10.72, 4.16], [11.03, 2.77, 10.39], [10.2, 6.6, 3.81], [3.68, 6.8, 1.85], [9.22, 1.49, 1.07], [7.07, 0.57, 3.27], [11.38, 7.48, 0.5], [7.17, 5.54, 9.64], [6.47, 2.4, 1.15], [1.38, 2.1, 8.04], [2.53, 8.7, 5.29], [6.39, 5.55, 2.26], [4.02, 3.79, 2.28], [11.21, 2.1, 2.49], [2.76, 1.71, 9.94], [8.42, 10.9, 8.87], [1.47, 9.7, 2.47], [1.29, 4.4, 3.69], [10.88, 5.63, 9.19], [7.46, 7.71, 2.94], [1.25, 7.04, 8.55], [9.7, 10.47, 5.03], [9.72, 8.88, 1.66], [10.43, 9.81, 9.39], [6.55, 9.11, 9.6], [3.22, 6.0, 7.73], [4.21, 8.06, 6.82], [1.32, 8.72, 10.35], [0.65, 0.03, 0.12], [7.01, 1.97, 7.28], [4.81, 11.29, 7.43], [6.21, 9.53, 6.48], [0.29, 1.94, 5.47], [5.34, 8.15, 1.0], [4.71, 5.51, 9.57], [3.7, 3.18, 5.27], [7.63, 5.43, 5.12], [7.74, 7.68, 11.18], [8.23, 5.96, 7.5], [5.68, 0.85, 9.94], [10.35, 9.37, 7.03], [4.24, 9.37, 8.82], [4.27, 3.42, 10.67], [7.18, 10.63, 0.49], [7.85, 3.15, 10.07], [3.87, 7.28, 10.96], [7.48, 10.19, 4.6], [0.55, 7.9, 6.42], [2.05, 0.76, 2.75]]}}, "density": {"method": "It's an input.", "g_per_cm3": 2.5}, "pressure": {"method": "The static pressure at that density, in r²SCAN+rVV10 by our DFT code.", "known_error": "It was within 1.5 GPa of VASP's in 19 films. It depends on the quench, and isn't a prediction of a deposited film's stress.", "gpa": -6.9}, "thermal_conductivity": {"method": "Calculated by the harmonic theory of Allen and Feldman, in r²SCAN+rVV10 without spin, by our plane-wave PAW DFT code. That relaxed the cell's atoms again at its volume, to 0.003 eV/Å, and found its force constants by perturbation theory, at 500 eV and the k-point (¼, ¼, ¼). They were interpolated to 4×4×4 wavevectors, with the long-ranged forces of the Born charges. A mode's diffusivity sums its couplings to the others by the heat flux, and we gave that sum's delta function a Gaussian's standard deviation of 1.3 meV, which is four spacings of the lower half of the modes. The modes have Bose–Einstein statistics, and the structure is frozen at every temperature. Anharmonicity, the long free paths of sound waves, any electrons' heat and a film's interfaces are left out.", "known_error": "It failed its check, and can read far too low. For 17 films of silicon nitride, silicon and carbon at room temperature, it gave a median 0.7 of the measured value, and 0.4 to 1.0 for eight in ten. It told them apart no better than one constant does. Hydrogenated silicon came out at a third of the measured value, and a bulk diamond-like carbon at under a tenth. Three carbon films read 0.8 to 1.5 at room temperature, and 0.4 to 0.9 at 100 K.", "cautions": ["Some of these results are doubtful; see the notes after them."], "at_300_k_w_per_m_k": 0.934, "along_x_y_and_z_at_300_k_w_per_m_k": [1.0, 0.862, 0.939], "by_temperature_w_per_m_k": {"100 K": 0.453, "150 K": 0.659, "200 K": 0.791, "250 K": 0.877, "300 K": 0.934, "400 K": 1.0, "500 K": 1.04, "600 K": 1.06}, "notes_on_the_results": {"cautions": ["In this cell, halving or doubling the Gaussian changes the value at 100 K by 18%."]}}, "dielectric_response": {"method": "Perturbation theory in r²SCAN+rVV10 by our DFT code, on a shifted 2×2×2 mesh, with the ions' part from the harmonic modes at Γ. One soft mode can dominate that part in a cell.", "known_error": "These weren't checked against measurements, and defect levels in a quenched cell's gap can inflate them. In 16 cells the electronic constant was a median 7% above that of a method in VASP, and the static one 11%.", "electronic_dielectric_constant": 11.7, "static_dielectric_constant": 16.7, "mean_born_charges_e": {"C": -2.83, "N": -3.26, "Si": 1.64}}, "run_times": ["r²SCAN+rVV10 relaxation, perturbation theory with a field and Allen–Feldman sums in our DFT code (100 atoms): 670 s on 16 vCPUs (AMD EPYC)."]}